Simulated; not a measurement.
{"formula": "Ba4IrSn", "space_group": "C2/c", "property": "orbital make-up of the electronic states", "method": {"name": "r²SCAN, with Löwdin's projections of the states", "program": "our DFT code", "known_error": "In our tests on 61 crystals, our DFT code and VASP agreed within 0.05 eV on a centre and 1 point on a share nine times in ten, but another choice of orbitals often changes a share by 10 to 60% of itself, and typically moves a centre by 0.1 eV, or by 0.3 for an early metal's d and 0.7 for a metal's p."}, "notes": ["Our DFT code projects the states on free atoms' orbitals, made orthogonal by Löwdin's method, and our own script averages over energy, so counts and shares are approximate.", "A shell's centre is the mean energy of the middle 80% of its filled states, over all its element's atoms, and its marks are the means around their 10% and 90% points. Its count includes its share of the bonds, so a formally empty shell has one too.", "Energies are from the Fermi level, and states are counted down to −12 eV, or −17 for Ba 5p, Sn 5s and Sn 5p. A shell may have gaps between its marks, so its centre is a mean and needn't be a level. Weight in a distant band can pull a mark far out, and the centre too.", "Densities of states are of both spins, and are converged to about 5%, except beside narrow peaks and in dips. Those at the Fermi level are averaged over about 0.1 eV, so beside a steep edge they take in its tail.", "The rest of the states lies in shells that aren't named, such as most elements' outer s, or in no orbital, as between the atoms. Most metals' empty p shells aren't projected on, so their neighbours' counts and shares take in part of that weight.", "The empty d shell of Ba is projected on for the shares, and not for the counts.", "The d shell of Ba is wide enough to take in part of the neighbours' states, so its weight at the Fermi level can be too high.", "These states are calculated without spin–orbit coupling, which would split Ba 5p, Ir 5d and Sn 5p."], "caution": "The crystal's structure or ground state is in some doubt; see the notes after the results.", "values": {"filled_shells": {"Ba 5p": {"electrons_per_atom": 6.0, "centre_eV": -14.24, "lower_mark_eV": -14.7, "upper_mark_eV": -13.9}, "Ir 5d": {"electrons_per_atom": 8.8, "centre_eV": -2.05, "lower_mark_eV": -2.4, "upper_mark_eV": -1.5}, "Sn 5s": {"electrons_per_atom": 1.7, "centre_eV": -6.58, "lower_mark_eV": -6.7, "upper_mark_eV": -6.1}, "Sn 5p": {"electrons_per_atom": 4.2, "centre_eV": -1.14, "lower_mark_eV": -2.3, "upper_mark_eV": -0.6}}, "states_at_the_fermi_level_per_eV_per_atom": 0.4, "mean_states_per_eV_per_atom_in_ranges_from_the_fermi_level": {"−1.5 to 0 eV": 0.75, "−0.3 to 0 eV": 0.41, "0 to 0.3 eV": 0.65, "0 to 1.5 eV": 0.99}, "shares_at_the_fermi_level_percent": {"Ba 5d": 61, "Sn 5p": 12, "Ir 5d": 7, "Sn 5s": 1, "the rest": 20}, "states_at_the_fermi_level_per_eV_per_atom_of_its_element": {"Ba 5d": 0.37, "Ir 5d": 0.16, "Sn 5s": 0.013, "Sn 5p": 0.28}}, "structure": {"cell": {"a": 10.174, "b": 14.986, "c": 7.136, "beta": 118.29}, "sites": [["Ba", "8f", 0.1121, 0.1653, 0.0745], ["Ba", "8f", 0.2147, 0.4333, 0.3186], ["Ir", "4e", 0, 0.9981, 0.25], ["Sn", "4e", 0, 0.633, 0.25]], "relaxed_in": "r²SCAN", "starting_structure": "a calculated one from the Alexandria database"}, "ground_state": {"method": "r²SCAN", "program": "our DFT code", "energy_above_hull_meV_per_atom": 88, "magnetic_order": "ferromagnetic", "kind_of_order_is_decided_in_this_method": false}, "notes_on_the_results": {"notes": ["Within 1.5 eV of the Fermi level the density of states, per eV and atom and averaged over about 0.1 eV, is highest (1.22) at the upper end of that range. Within 1.5 eV of the Fermi level it is lowest (0.25) at −0.55 eV.", "The remaining notes are on the crystal's structure and ground state.", "The crystal's relaxation moved far from the starting structure.", "The magnetic order is undecided, since a rougher run with opposed spins, which are slight within the atomic spheres, ended near or below parallel spins and wasn't followed up. DFT often gives a metal weak moments that the real one lacks, so this one's may not be real."]}, "run_times": {"this_property": ["Our DFT code, r²SCAN single point with density of states, 2 runs (12 atoms, 150 k-points, 891-point k-mesh for the density of states, spin-polarised): 5.1 to 5.4 min each on 16 vCPUs (Intel Xeon).", "Of these, the runs added for the analysis of the shells (methods run: r²SCAN) used 81 vCPU-minutes.", "Of these, the runs added for the analysis of the Fermi level (methods run: r²SCAN) used 86 vCPU-minutes.", "A calculation may also rest on runs that weren't added for it."]}}